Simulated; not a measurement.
{"formula": "Hf2FeAs2", "space_group": "P6_3/mmc", "property": "magnetic ground state among collinear orders", "method": {"name": "r²SCAN", "program": "dft", "known_error": "On metals of V to Ni other than oxides and halides in our tests, it told rightly whether a magnet has a net moment or is an antiferromagnet in 82 of 96, made strong magnets' net moments 14% too large on average, and gave moments to 13 of 22 that have no magnetic order. Its competing phases and elements may have used any of our builds. Put on one zero, their energies agreed within 0.13 meV per atom in nine of ten, but about one magnetic run in fifty ended in another state."}, "notes": ["The moments are spins alone, and a site's is that within a sphere whose radius is about 0.4 of its atom's shortest bond.", "The values with spin–orbit coupling rest on a further run, with no atom moved and the spins started along c. All the others leave it out.", "r²SCAN puts the magnetic metals Cr, Fe and Co too low in energy beside many of their compounds, so one that has been made can seem unstable, most of all where that element is among its competing phases.", "Plain r²SCAN's moments in the antiferromagnetic metals that we tested were about right where the measured ones are large, but 1 to 2 μB too high where those are about 2 μB or less. Plain r²SCAN also gives moments, small or large, to many metals that have no magnetic order."], "caution": "Some of these results are doubtful; see the notes after them.", "structure": {"cell": {"a": 4.043, "c": 12.076}, "sites": [["Hf", "4f", "1/3", "2/3", 0.6175], ["Fe", "2b", 0, 0, 0.25], ["As", "2a", 0, 0, 0], ["As", "2c", "1/3", "2/3", 0.25]], "relaxed_in": "r²SCAN", "starting_structure": "a calculated one from the Alexandria database"}, "values": {"magnetic_order": "antiferromagnetic", "kind_of_order_is_decided_in_this_method": true, "net_moment_μB_per_formula_unit": 0.0, "site_moments_μB": {"Fe": [1.54, -1.54]}, "with_spin_orbit": {"sizes_of_spin_moments_μB": {"Fe": 1.53}}, "without_it_on_the_same_k_points": {"sizes_of_spin_moments_μB": {"Fe": 1.53}}, "list_of_orders": [{"order": "the ground state's order (spins opposed in 2/3 of the Fe–Fe pairs at 4.02 Å, all at 6.14 Å and 1/3 at 6.97 Å)", "energy_meV_per_magnetic_atom": -57}, {"order": "spins opposed in 2/3 of the Fe–Fe pairs at 4.02 Å, all at 6.14 Å and 2/3 at 6.97 Å", "energy_meV_per_magnetic_atom": -55}, {"order": "spins opposed in 2/3 of the Fe–Fe pairs at 4.02 Å, half at 6.14 Å and 2/3 at 6.97 Å", "energy_meV_per_magnetic_atom": -42}, {"order": "spins opposed in 2/3 of the Fe–Fe pairs at 4.02 Å, none at 6.14 Å and 1/3 at 6.97 Å", "energy_meV_per_magnetic_atom": -33}, {"order": "parallel spins", "energy_meV_per_magnetic_atom": 0}]}, "ground_state": {"method": "r²SCAN", "program": "dft", "energy_above_hull_meV_per_atom": 174}, "notes_on_the_results": {"notes": ["By their coarse meshes of k-points, the list's energies can be several meV off.", "Spins are opposed in 2/3 of the Fe–Fe pairs at 4.04 Å.", "This is the lowest state found from 14 collinear starts. The list's distances and energies, per Fe, are from rougher runs with fewer k-points, on the structure relaxed from parallel spins. With the two compared states relaxed and with the full k-points, this state lies 68 meV per Fe below parallel spins. The list leaves out further states, from −28 up.", "By our own fit to the orders' energies, the Fe–Fe pairs at 4.02 Å favour opposed spins, yet this order has 1/3 of them parallel. So a non-collinear order, which this search leaves out, may be lower.", "In its magnetic order, a distortion strains the crystal by up to 0.2% and shifts atoms by up to 0.02 Å, which is averaged out in the structure that is given."]}}